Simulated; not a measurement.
{"formula": "Np2Tc3Ge4", "space_group": "P2_1/c", "property": "Mössbauer parameters", "of": {"nucleus": "237Np"}, "method": {"name": "r²SCAN", "program": "dft", "known_error": "In our tests its isomer shifts missed 6 measured ones by 6 mm/s on average, of a range of 92."}, "notes": ["The parameters are for atoms at rest. They are calculated with harder PAW data than usual. Velocities are for the γ ray of 59.54 keV. The coupling is eQVzz, for the ground level's tabulated quadrupole moment Q of +3886 mb (Stone, IAEA, INDC(NDS)-0833, 2021).", "The isomer shift is against NpAl₂, from the density at the nucleus by a straight line that is fitted to the measured shifts of 6 sites. So few sites, of which only one is in a metal, make the known error itself unsure. The one of Np(VI) was missed by 16 mm/s when it was left out of the fit. We haven't compared this nucleus's calculated couplings with measured ones.", "Spin–orbit coupling is left out, which can move the gradients at and beside Np. In our tests it moved some heavy elements' by next to nothing, and Bi's in Bi₂Se₃ by over half.", "The gradients are those of the magnetic state, whose order, uneven filling of the orbitals or slight distortion can give a site a gradient or an asymmetry that the structure's symmetry forbids.", "The remaining notes are on the crystal's structure and ground state.", "A partly filled 5f shell has several states in r²SCAN, and a calculation can end in one that is up to 0.1 eV per atom above the lowest, with another gap and another ranking of the magnetic orders. In our tests, r²SCAN's volumes for metals with moments on uranium, plutonium or americium ran from 6% too small to 15% too large.", "The ground state's moments on neptunium are the spins alone, without the orbital moments that spin–orbit coupling brings. The real moments on neptunium, and their order, may be quite different, and in many such metals they vanish.", "DFT can miss strong correlation in the 5f bands of neptunium, so the real states at the Fermi level may be quite different.", "r²SCAN can give a metal moments that are too large, or that the real one lacks, and can choose the wrong order."], "caution": "The crystal's structure or ground state is in some doubt; see the notes after the results.", "values": {"sites": {"Np": {"isomer_shift_mm_per_s": 7, "quadrupole_coupling_mm_per_s": null}}}, "structure": {"cell": {"a": 6.957, "b": 8.268, "c": 5.771, "beta": 103.91}, "sites": [["Np", "4e", 0.2531, 0.0579, 0.5783], ["Tc", "2a", 0, 0, 0], ["Tc", "4e", 0.3879, 0.7079, 0.6147], ["Ge", "4e", 0.0809, 0.7504, 0.2742], ["Ge", "4e", 0.3724, 0.0966, 0.1199]], "relaxed_in": "r²SCAN", "starting_structure": "a calculated one from the Materials Project"}, "ground_state": {"method": "r²SCAN", "program": "dft", "energy_above_hull_meV_per_atom": 0, "magnetic_order": "ferromagnetic", "kind_of_order_is_decided_in_this_method": false}, "notes_on_the_results": {"notes": ["At Np the calculation gives a quadrupole coupling eQVzz of +28.25 mm/s, from Vzz = +14.4 at 51° to its shortest bond (to Ge) and η = 0.46, with Vzz in 10²¹ V/m².", "No quadrupole coupling is given as a value, since the f shell may be partly filled, and this calculation can't be relied on for which of its orbitals are filled.", "No hyperfine field is given, since at Np it usually comes mostly from the 5f electrons' orbital moment, which needs spin–orbit coupling.", "The remaining notes are on the crystal's structure and ground state.", "The magnetic order is undecided, since the lowest states are too close to rank with confidence."]}, "run_times": {"this_property": ["r²SCAN single point with electric field gradients (18 atoms, 616 k-points, spin-polarised, 800 eV cutoff): 11 min on 32 vCPUs (AMD EPYC).", "r²SCAN single point with electric field gradients (18 atoms, 280 k-points, spin-polarised, 800 eV cutoff): 12 min on 16 vCPUs (AMD EPYC).", "Together these used 9.3 vCPU-hours."]}}